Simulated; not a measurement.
{"formula": "SnTe", "space_group": "R3m", "property": "Bader charges", "method": {"name": "r²SCAN+rVV10, with Bader's analysis of the density", "program": "our DFT code", "known_error": "In our tests on over 100 crystals, our DFT code's and VASP's mean charges of an element differed by 0.01 e in the median, and by about 0.3 e at most, in perchlorates, where our DFT code's match a calculation with all the electrons."}, "notes": ["A Bader charge is not an oxidation state: in a salt it's usually smaller, and in an alloy it also counts how the atoms share the space.", "Our own script averages the atoms' charges, and gives any maximum of the density on a bond between two like atoms of a non-metal or metalloid to those atoms.", "The values leave out spin–orbit coupling.", "The remaining notes are on the crystal's structure and ground state.", "The ground state's two gaps alone don't show whether spin–orbit coupling has inverted the bands.", "With spin–orbit coupling a gap in r²SCAN+rVV10 is usually too narrow, unless the bands are inverted, so it needn't be nearer the real one than the gap without."], "caution": "The crystal's structure or ground state is in some doubt; see the notes after the results.", "values": {"mean_charges_e": {"Sn": 0.68, "Te": -0.68}, "mean_basin_volumes_Å3": {"Sn": 26.1, "Te": 37.8}}, "structure": {"cell": {"a": 4.469, "c": 11.078}, "sites": [["Sn", "3a", 0, 0, 0], ["Te", "3a", 0, 0, 0.4852]], "relaxed_in": "r²SCAN+rVV10", "starting_structure": "a calculated one from the Open Quantum Materials Database"}, "ground_state": {"method": "r²SCAN+rVV10", "program": "our DFT code", "energy_above_hull_meV_per_atom": 0, "magnetic_order": "none"}, "notes_on_the_results": {"notes": ["The remaining notes are on the crystal's structure and ground state.", "In r²SCAN+rVV10, a gap as narrow as this crystal's is often half the real one, or less."]}, "run_times": {"this_property": ["Our DFT code, r²SCAN+rVV10 single point with Bader charges (2 atoms, 9×9×9 k-mesh): 7 s on 4 vCPUs (AMD EPYC)."]}}